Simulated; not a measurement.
{"formula": "In5Ga6", "space_group": "C2/m", "property": "plasma frequency and Fermi velocity", "method": {"name": "r²SCAN", "program": "The DFT code and BoltzTraP2 26.3.1", "known_error": "In our tests on 28 metals, its plasma frequencies missed the measured ones by 13% in the median and were mostly too high, most of all in the magnets Fe and FeSn, at 1.7 and 2.6 times the measured."}, "notes": ["BoltzTraP2 interpolated the bands from 16214 irreducible k-points. The sums over the Fermi surface are at 300 K, without spin–orbit coupling. The plasma frequency is Drude's, unscreened. All electrons are taken to have one mean free path λ, which isn't calculated. Correlations that make electrons heavier are left out."], "values": {"plasma_frequency_eV": 6.56, "rms_fermi_velocity_1e5_m_per_s": 9.67, "resistivity_times_mean_free_path_1e-16_ohm_m2": 11.9, "lowest_plasma_frequency_eV": 6.01, "highest_plasma_frequency_eV": 7.49, "resistivity_times_mean_free_path_along_best_axis_1e-16_ohm_m2": 9.74, "resistivity_times_mean_free_path_along_worst_axis_1e-16_ohm_m2": 13.8}, "structure": {"cell": {"a": 6.376, "b": 11.45, "c": 7.025, "beta": 108.57}, "sites": [["In", "2a", 0, 0, 0], ["In", "4g", 0, 0.2745, 0], ["In", "4h", 0, 0.1443, 0.5], ["Ga", "4i", 0.3459, 0, 0.7878], ["Ga", "8j", 0.1547, 0.3769, 0.6845]], "relaxed_in": "r²SCAN", "starting_structure": "a calculated one from the Alexandria database"}, "ground_state": {"method": "r²SCAN", "program": "dft", "energy_above_hull_meV_per_atom": 75, "magnetic_order": "none"}, "notes_on_the_results": {"notes": ["The plasma frequency is 7.49 eV along [101], 6.06 at 6° from [10−1] and 6.01 along b, with a root mean square of 6.56. On their own k-mesh, these sums have 0.39 states per eV and atom at the Fermi level.", "The resistivity times λ is 9.74 × 10⁻¹⁶ Ω m² at 3° from [101], 13.1 at 3° from [10−1] and 13.8 along b, with a harmonic mean of 11.9."]}, "run_times": {"this_property": ["r²SCAN single point with band energies, 20 runs (11 atoms, 192 k-points): from 8 s (bands at 104 k-points) to 62 s (bands at 2,027 k-points) on 16 vCPUs, summing to 12 min.", "BoltzTraP2, band interpolation and Boltzmann transport, 4 runs (11 atoms, 7 bands): from 9 s (104 irreducible k-points) to 25 s (1,958 irreducible k-points) on 4 vCPUs (AMD EPYC), summing to 62 s.", "BoltzTraP2, band interpolation and Boltzmann transport, 2 runs (11 atoms, 7 bands): 1.9 min (5,414 irreducible k-points) and 17 min (16,214 irreducible k-points) on 32 vCPUs.", "Together these used 13 vCPU-hours."]}}